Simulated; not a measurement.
{"material": "a (110) superlattice of rock-salt MgO and ZnO, with 2 and 1 planes of cations in turn, stress-free", "wanted": "its permittivity, soft modes and gap, as a capacitor's dielectric", "series": ["a (110) superlattice of rock-salt MgO and another oxide, with 2 and 1 planes of cations in turn, stress-free: that oxide changes", "a (hkl) superlattice of rock-salt MgO and ZnO, with 2 and 1 planes of cations in turn, stress-free: the layers' plane changes", "a (110) superlattice of rock-salt MgO and ZnO, stress-free: the number of planes of each changes"], "method": "Plane-wave PAW DFT in VASP 6.6.1 (a patched build, r10), at 0 K and without spin, in a neutral periodic cell, Mg₈Zn₄O₁₂. It has a cutoff of 600 eV, mostly the GW potentials, a correction for Pulay stress, and 9 k-points, moved a quarter of a step off Γ. The learned potential PET-MAD searched for distortions from 34 shaken starts, and PBEsol relaxed its lowest minimum. Each functional relaxed the atoms and the lattice itself, and went on downhill wherever a vibration at Γ was unstable, alone or with a strain, whose stiffness was taken from the learned potential. So only distortions with this cell's period were tried. Force constants are by central differences: along all 69 directions in PBEsol, and along the soft and polar ones (6 in r²SCAN+rVV10 and 6 in the LDA) in the others, with PBEsol's between the rest. Optical permittivities and Born charges are by perturbation theory, which VASP doesn't have for meta-GGAs. So each permittivity that is labelled r²SCAN+rVV10 has that functional's structure and forces, but PBEsol's optical part and Born charges on that structure. For fields of 1 MV/cm, the atoms are relaxed at fixed strain under the field's forces on their zero-field Born charges, with the symmetry that the field leaves. Gaps are on a finer mesh through Γ. A hybrid's is for the r²SCAN+rVV10 structure, as PBEsol's gap there plus the hybrid's change from it on a coarse mesh. The dielectric-dependent hybrid is PBE0 with its share of exact exchange set to 1 over PBEsol's mean optical permittivity there. In r²SCAN+rVV10 the force on an atom of Zn has a numerical ripple as it crosses the real-space grid. That was measured by sliding the whole crystal rigidly, at one k-point, and taken off the force constants, though some of it remains in the structure and in the values in a field. ", "definitions": "Permittivities are relative and at fixed strain, for one domain with classical ions at 0 K, and have no part from moving walls, hopping defects or carriers. a, b and c are the conventional axes of the ideal rock-salt structure, as this cell deforms them. Where it shears them, values along a, b and c are along the three perpendicular directions that lie nearest to them. A mean is a third of the trace. A numerical range is for every force constant being 0.1 eV/Å² stiffer or softer, and a permittivity is given as over a value where a direction that carries a dipole is too flat to resolve. The permittivity between two fields is the change in electric displacement over the change in field, each applied to the relaxed cell. An axis's soft mode is the lowest transverse vibration that gives at least a tenth of the ions' permittivity along it, or else the one that gives most. Where several give about a tenth, a slight change in the forces can change which that is. A negative frequency is an imaginary one. A polar distortion is one that allows a polarisation which the ions on their ideal sites wouldn't, and may be only a dopant's off-centring. Shifts are from the nearest ideal sites, less the anions' mean shift. Their polarisation has no part from the electrons, and includes that of the atoms that move around a dopant or vacancy, which isn't ferroelectricity. Space groups hold within 0.012 Å, and coordinations are Hoppe's effective ones. A cell's framework is the bonds of the cations on Mg's sites, up to 1.3 times each one's mean length. The cell counts as its phase while it keeps most of the ideal framework's bonds, gains few others, and keeps roughly its shape, so it may be tilted, distorted, or rebuilt around a dopant.", "known_errors": ["Against measurements, where the first method is judged by marks that were set beforehand. In these checks alone, a cell with any polar distortion counts as having a 1/ε of 0, since none of the measured crystals is ferroelectric.", "1/ε of rock-salt oxides at room temperature, in r²SCAN+rVV10, PBEsol and the LDA: 4 values are off by a mean 20%, 32% and 29%, or with signs −18%, −32% and −27% (mark 20%). That passes.", "1/ε between undoped oxides or their axes, in r²SCAN+rVV10, PBEsol and the LDA: 20 changes are off by 23%, 24% and 26% of their mean size (mark 50%); the sign is right in 20, 20 and 20 of 20 (mark 80%). That passes. Scored again afterwards, with each polar cell's own permittivity: 20 changes are off by 24%, 26% and 26% of their mean size; the sign is right in 20, 19 and 20 of 20.", "The permittivity in a field has no check against measurements for such oxides.", "Undoped oxides' soft modes at room temperature, in r²SCAN+rVV10, PBEsol and the LDA: 11 values are off by a mean 17%, 27% and 15%, or with signs −14%, −27% and −9% (mark 15%). That misses.", "Undoped oxides' lattice constants at room temperature, in r²SCAN+rVV10, PBEsol and the LDA: 12 values are off by a mean 0.2%, 0.3% and 1.2%, or with signs −0.2%, −0.3% and −1.2% (mark 0.5%). That passes.", "Undoped oxides' optical permittivity, which for the first method is PBEsol's on its structure, in r²SCAN+rVV10, PBEsol and the LDA: 7 values are off by a mean 15%, 16% and 15%, or with signs 15%, 16% and 15% (mark 10%). That misses.", "Undoped oxides' gaps, mostly optical ones, in HSE06, the dielectric-dependent hybrid, r²SCAN+rVV10, PBEsol and the LDA: 18 values are off by a mean 8%, 6%, 29%, 42% and 40%, or with signs −2.6%, 3.0%, −29%, −42% and −40% (mark 10%); 11 changes are off by 38%, 20%, 38%, 48% and 43% of their mean size (mark 50%); the sign is right in 10, 11, 10, 9 and 10 of 11 (mark 80%). That passes.", "No superlattice has a check against measurements.", "Measured films of about Mg₁₃Be₃O₁₆ have a permittivity of 18 (Lee and others), nearly twice MgO's, which this method misses: r²SCAN+rVV10 gives about 9.6, against MgO's 9.5.", "A finer k-mesh moved a soft mode's force constant by up to 0.1 eV/Å² in rutile, anatase and SrTiO₃, which is about 3% of a permittivity of 100, and 30% of one of 1,000. Equivalent axes can differ by as much. Four cases were repeated whole on finer meshes, which moved their gaps by under 1%.", "In the first 63 repeats in Quantum ESPRESSO, with other potentials, PBEsol's 1/ε differed by a median 3%. Soft crystals differed more: KTaO₃'s permittivity was about 330 here and 2,500 there, and BaO's 109 and 75.", "The learned potential slightly favours polar forms. Of the first 135 cells that were searched again from another seed, two ended lower, by 1 and 4 meV per formula unit. "], "static_permittivity_normal_to_the_layers": {"r²SCAN+rVV10": 12.1, "PBEsol": 13.2, "LDA": 12.2}, "static_permittivity_along_a_b_c": {"r²SCAN+rVV10": [12.8, 12.8, 12.5], "PBEsol": [14.0, 14.0, 13.7], "LDA": [13.0, 13.0, 12.7]}, "mean_static_permittivity": {"r²SCAN+rVV10": 12.7, "PBEsol": 13.9, "LDA": 12.9}, "principal_static_permittivities": {"r²SCAN+rVV10": [12.1, 12.5, 13.5], "PBEsol": [13.2, 13.7, 14.9], "LDA": [12.2, 12.7, 13.7]}, "optical_permittivity_along_a_b_c": {"PBEsol on the r²SCAN+rVV10 structure": [3.73, 3.73, 3.86], "PBEsol": [3.75, 3.75, 3.88], "LDA": [3.65, 3.65, 3.78]}, "normal to the layers": {"static_permittivity's_numerical_range": {"r²SCAN+rVV10": [12.0, 12.2], "PBEsol": [13.1, 13.3], "LDA": [12.1, 12.3]}, "permittivity_between_fields_of_±1_MV_per_cm": {"r²SCAN+rVV10": 12.1, "PBEsol": 13.2, "LDA": 12.2}, "polarisation_gained_in_each_field_uC_per_cm2": {"r²SCAN+rVV10": [0.98, 0.98], "PBEsol": [1.08, 1.08], "LDA": [0.99, 0.99]}, "energy_stored_in_each_field_J_per_cm3": {"r²SCAN+rVV10": [0.49, 0.49], "PBEsol": [0.54, 0.54], "LDA": [0.5, 0.5]}}, "soft_mode_along_a_b_c_per_cm": {"r²SCAN+rVV10": [168, 168, 238], "PBEsol": [156, 156, 224], "LDA": [164, 164, 234]}, "its_share_of_the_ions'_permittivity": {"r²SCAN+rVV10": [0.16, 0.16, 0.23], "PBEsol": [0.17, 0.17, 0.25], "LDA": [0.16, 0.16, 0.23]}, "the_cell's_lowest_and_highest_optical_vibration_per_cm": {"PBEsol": [111, 624]}, "gap_eV": {"r²SCAN+rVV10": 3.66, "PBEsol": 2.83, "LDA": 3.11, "HSE06": 4.83, "dielectric-dependent hybrid": 5.74}, "dielectric-dependent_hybrid's_share_of_exact_exchange": 0.265, "space_group": {"r²SCAN+rVV10": "Immm", "PBEsol": "Immm", "LDA": "Immm"}, "a_b_c_A": {"r²SCAN+rVV10": [4.214, 4.214, 4.208], "PBEsol": [4.231, 4.231, 4.227], "LDA": [4.182, 4.182, 4.178]}, "angles_deg": {"r²SCAN+rVV10": [90.0, 90.0, 90.1], "PBEsol": [90.0, 90.0, 90.1], "LDA": [90.0, 90.0, 90.2]}, "volume_per_formula_unit_A3": {"r²SCAN+rVV10": 18.68, "PBEsol": 18.92, "LDA": 18.26}, "mean_polar_shift_of_Mg_along_a_b_c_A": {"r²SCAN+rVV10": [0.0, 0.0, 0.0], "PBEsol": [0.0, 0.0, 0.0], "LDA": [0.0, 0.0, 0.0]}, "what_explains_them_in_r²SCAN+rVV10": {"by_element": {"Mg": {"mean_bond_A": 2.097, "shortest_bond_A": 2.085, "coordination": 6.0, "largest_shift_A": 0.01, "mean_PBEsol_born_charge_along_a_b_c_e": [2.04, 2.04, 1.99]}, "Zn": {"mean_bond_A": 2.124, "shortest_bond_A": 2.104, "coordination": 6.0, "largest_shift_A": 0.0, "mean_PBEsol_born_charge_along_a_b_c_e": [2.21, 2.21, 2.35]}, "O": {"largest_shift_A": 0.04, "mean_PBEsol_born_charge_along_a_b_c_e": [-2.1, -2.1, -2.11]}}, "framework's_bonds": {"ideal": 72, "lost": 0, "new": 0}, "valence_edge": {"over_the_mean_potential_at_the_oxygen_cores_eV": 122.16, "elements'_shares": {"O": 0.7, "Zn": 0.29}}, "conduction_edge": {"over_the_mean_potential_at_the_oxygen_cores_eV": 125.82, "elements'_shares": {"O": 0.44, "Zn": 0.39, "Mg": 0.17}}}, "changes": {"from": "rock-salt MgO, stress-free", "1000 over the mean static permittivity": {"r²SCAN+rVV10": -27.0, "PBEsol": -27.2, "LDA": -28.7, "methods_agree_on_the_sign": "yes"}, "the gap, in eV": {"r²SCAN+rVV10": -2.09, "PBEsol": -1.82, "LDA": -1.93, "HSE06": -1.83, "dielectric-dependent hybrid": -2.37, "methods_agree_on_the_sign": "yes"}}, "r²SCAN+rVV10_structure": {"cell_A": [[0.0, 0.0, 4.208], [4.217, -4.217, 0.0], [8.425, 4.208, 0.0]], "fractional_positions": {"Mg": "0.0000 0.5004 0.9991; 0.0000 0.0004 0.9991; 0.5000 0.1662 0.1675; 0.5000 0.6662 0.1675; 0.5000 0.0004 0.4991; 0.5000 0.5004 0.4991; 0.0000 0.1662 0.6675; 0.0000 0.6662 0.6675", "Zn": "0.0000 0.8333 0.3333; 0.0000 0.3333 0.3333; 0.5000 0.3333 0.8333; 0.5000 0.8333 0.8333", "O": "0.5000 0.4978 0.0043; 0.0000 0.1688 0.1623; 0.5000 0.9978 0.0043; 0.5000 0.8333 0.3333; 0.0000 0.6688 0.1623; 0.5000 0.1688 0.6623; 0.0000 0.4978 0.5043; 0.0000 0.9978 0.5043; 0.5000 0.3333 0.3333; 0.0000 0.8333 0.8333; 0.0000 0.3333 0.8333; 0.5000 0.6688 0.6623"}}, "run_times": ["a search with the learned potential PET-MAD, 3 runs (8 to 24 atoms): 26 to 52 s each on 16 vCPUs (AMD EPYC, Intel Xeon).", "PBEsol relaxation in VASP, 6 runs (8 to 24 atoms): 9 to 96 s each on 16 vCPUs (AMD EPYC, Intel Xeon).", "PBEsol forces on displaced atoms in VASP, 2 runs (16 to 24 atoms): 86 to 384 s each on 16 vCPUs (AMD EPYC, Intel Xeon).", "r²SCAN+rVV10 relaxation in VASP, 3 runs (8 to 24 atoms): 81 to 553 s each on 16 vCPUs (AMD EPYC, Intel Xeon).", "PBEsol permittivity and Born charges by perturbation theory in VASP, 3 runs (16 to 24 atoms): 111 to 256 s each on 16 vCPUs (Intel Xeon).", "r²SCAN+rVV10 forces on displaced atoms in VASP, 3 runs (16 to 24 atoms): 343 to 419 s each on 16 vCPUs (AMD EPYC, Intel Xeon).", "r²SCAN+rVV10 forces on a crystal that slides across the grid in VASP (24 atoms): 282 s on 16 vCPUs (AMD EPYC).", "r²SCAN+rVV10 relaxation under constant forces in VASP (24 atoms): 400 s on 16 vCPUs (Intel Xeon).", "r²SCAN+rVV10 levels on a fine mesh in VASP (24 atoms): 264 s on 16 vCPUs (AMD EPYC).", "PBEsol relaxation under constant forces in VASP (24 atoms): 68 s on 16 vCPUs (Intel Xeon).", "PBEsol levels on a fine mesh in VASP, 4 runs (8 to 24 atoms): 38 to 164 s each on 16 vCPUs (AMD EPYC, Intel Xeon).", "LDA relaxation in VASP, 3 runs (8 to 24 atoms): 22 to 137 s each on 16 vCPUs (AMD EPYC, Intel Xeon).", "LDA forces on displaced atoms in VASP, 2 runs (16 to 24 atoms): 42 to 161 s each on 16 vCPUs (AMD EPYC, Intel Xeon).", "LDA permittivity and Born charges by perturbation theory in VASP (24 atoms): 260 s on 16 vCPUs (Intel Xeon).", "LDA relaxation under constant forces in VASP (24 atoms): 65 s on 16 vCPUs (Intel Xeon).", "LDA levels on a fine mesh in VASP (24 atoms): 189 s on 16 vCPUs (Intel Xeon).", "HSE06 single point in VASP, 3 runs (8 to 24 atoms): 93 to 329 s each on 32 vCPUs (AMD EPYC, Intel Xeon).", "dielectric-dependent hybrid single point in VASP (24 atoms): 292 s on 32 vCPUs (AMD EPYC)."]}